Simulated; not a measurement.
{"formula": "Li2MgSi", "space_group": "P-43m", "property": "self-trapping of a carrier as a small polaron", "of": {"carrier": "hole"}, "method": {"name": "r²SCAN supercell at one k-point, searched from several distortions in PBEsol, with the carrier's self-interaction avoided by taking its energy from an orbital of the distorted, neutral cell and its forces from a run with a twentieth of it", "program": "VASP 6.6.1, with our DFT code for the permittivities", "known_error": "In 34 cases in oxides and halides, of which only three were free holes, it agreed with measurement on whether a carrier traps itself."}, "notes": ["A starting distortion around a single atom was calculated for Si, and for no other element.", "Only a few of the crystal's bonds and sites were distorted, so a trap elsewhere isn't ruled out.", "The remaining notes are on the crystal's structure and ground state.", "A real form can lie above another if it is made at high pressure or temperature. DFT can also misrank two forms, as r²SCAN puts rutile above anatase, and hcp Co above bcc."], "caution": "The crystal's structure or ground state is in some doubt; see the notes after the results.", "structure": {"cell": {"a": 6.348}, "sites": [["Li", "1a", 0, 0, 0], ["Li", "3d", 0.5, 0, 0], ["Li", "4e", 0.227, 0.227, 0.227], ["Mg", "1b", 0.5, 0.5, 0.5], ["Mg", "3c", 0, 0.5, 0.5], ["Si", "4e", 0.7526, 0.7526, 0.7526]], "relaxed_in": "r²SCAN", "starting_structure": "a calculated one from the Materials Project"}, "values": {"trapping_energy_eV": 0.0}, "ground_state": {"method": "r²SCAN", "program": "our DFT code", "energy_above_hull_meV_per_atom": 7, "magnetic_order": "none"}, "notes_on_the_results": {"notes": ["The supercell has 64 atoms, and its images lie 11.0 Å apart. In that cell, at one mean-value k-point, away from Γ, VASP relaxed one starting distortion with PBEsol, in which it never bound the hole, and then that one with r²SCAN. In r²SCAN, at that k-point, the undistorted cell's highest filled orbital is 73% on Si, 17% on Li and 10% on Mg, counting only what lies within spheres about the atoms.", "No self-trapped hole was found. From the likeliest starting structure it spread too far to count as localised in both functionals, even when the forces that it exerts on the atoms were artificially increased. So the trapping energy is given as 0. A large polaron, wider than the cell, isn't ruled out.", "The remaining notes are on the crystal's structure and ground state.", "The crystal lies 7 meV per atom above another structure of this formula, one from our own calculations in space group P6_3mc.", "In r²SCAN, a gap as narrow as this crystal's is often half the real one, or less."]}, "run_times": {"this_property": ["Our DFT code, r²SCAN single point (16 atoms, 54 k-points): 8 s on 4 vCPUs (AMD EPYC).", "Our DFT code, r²SCAN DFPT permittivity and Born charges with their ground state (16 atoms, 32 k-points): 2.0 min on 4 vCPUs (AMD EPYC).", "Our DFT code, r²SCAN DFPT Γ-point phonons with their ground state (16 atoms, 32 k-points): 2.8 min on 16 vCPUs (AMD EPYC)."]}}